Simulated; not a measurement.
{"formula": "Cu2HgSiSeS3", "space_group": "Pmn2_1", "property": "random alloy", "of": {"alloy": "Cu2HgSi(Se1-xSx)4", "x": 0.75}, "method": {"name": "r²SCAN on a special quasirandom cell of 96 atoms, at 0 K and without the entropy of mixing; the gap is HSE06's without spin–orbit coupling, self-consistent on one k-point, plus what a dense mesh adds in the end members, and with degenerate band edges averaged", "program": "The DFT code, and icet 4.0 for the arrangement", "known_error": "In our tests on 80 compounds of Cu or Ag, HSE06 missed the measured gap by 0.35 eV on average, and was usually too narrow; in 15 alloys, mostly of tetrahedral semiconductors, its bowing was 0.2 eV off on average."}, "notes": ["Se is spread evenly over 3 kinds of site, though real atoms may prefer one."], "caution": "Some of these results are doubtful; see the notes after them.", "values": {"band_gap_eV": 1.48, "band_gap_with_spin_orbit_eV": null, "gap_type": null, "valence_top_at": "Γ", "conduction_bottom_at": "Γ", "bowing_at_this_x_eV": 0.07, "end_members_gaps_in_this_structure_eV": {"Cu2HgSiSe4": 1.05, "Cu2HgSiS4": 1.64}, "mixing_energy_meV_per_atom": 5.2, "interaction_parameter_eV_per_shared_site": 0.055, "formation_energy_eV_per_atom": -0.454, "density_g_per_cm3": 5.51, "volume_Å3_per_atom": 20.01, "volume_above_vegards_law_percent": 0.0}, "structure": {"cell": {"a": 7.714, "b": 6.538, "c": 6.347}, "sites": [["Cu", "4b", 0.2512, 0.1736, 0], ["Hg", "2a", 0, 0.6512, 0.0048], ["Si", "2a", 0, 0.3192, 0.4945], [{"Se": 0.25, "S": 0.75}, "2a", 0, 0.2883, 0.8373], [{"Se": 0.25, "S": 0.75}, "2a", 0, 0.6439, 0.4103], [{"Se": 0.25, "S": 0.75}, "4b", 0.2237, 0.1586, 0.364]], "relaxed_in": "r²SCAN", "starting_structure": "one between the relaxed Cu2HgSiSe4 and Cu2HgSiS4, both begun in the structure of Cu2HgSiSe4, which is a calculated one from the Materials Project"}, "ground_state": {"method": "r²SCAN", "program": "dft", "energy_above_hull_meV_per_atom": 32}, "notes_on_the_results": {"notes": ["The direct and indirect gaps are too close to tell which is the smaller.", "The gap with spin–orbit coupling has no value, since an end member's gap in r²SCAN is too narrow for the coupling's change to be told. Taken as it stands, the coupling's change of −0.01 eV would give 1.47 eV.", "Among measured and predicted phases the hull is of Cu5Si2S7 (C2), HgSe (P3_221), Hg2SiSe4 (I-4), SiS2 (Ibam) and Hg, and lies 27 meV per atom below the end members in this structure, from which the mixing energy is taken.", "The structure is the supercell's average, in Cu2HgSiSe4's symmetry, and the atoms lie up to 0.25 Å from its sites. A learned potential took the relaxation's first steps, and DFT finished it.", "The formation energy is relative to fcc Cu, solid Hg, diamond Si, orthorhombic S₈ and trigonal Se.", "The Cu₅Si₂S₇ on the hull lies 8 meV per atom below a measured form, which is in space group Cc (COD 2107232).", "The HgSe on the hull lies 5 meV per atom below its usual form, which is in space group F-43m (COD 9000047)."]}, "run_times": {"this_property": ["r²SCAN single point, 6 runs (16 atoms): from 11 s (36 k-points, light settings) to 33 s (120 k-points) on 4 vCPUs (AMD EPYC), summing to 2.1 min.", "r²SCAN relaxation (16 atoms, 54 k-points, 5 steps): 11 s on 16 vCPUs (AMD EPYC).", "r²SCAN single point with band energies (16 atoms, 72 k-points, bands at 93 k-points): 20 s on 16 vCPUs (AMD EPYC).", "r²SCAN single point with band energies (16 atoms, 72 k-points, bands at 4 k-points): 22 s on 4 vCPUs (AMD EPYC).", "r²SCAN+SOC single point with band energies, 2 runs (16 atoms, 36 k-points): 23 s (with a search for the band edges over many further k-points) and 37 s (bands at 13 k-points) on 16 vCPUs (AMD EPYC).", "The learned potential PET-MAD, first guess at the structure, which DFT may not use (16 atoms): 18 s on 4 vCPUs (Intel Xeon).", "r²SCAN single point, 5 runs (16 atoms): from 32 s to 55 s (both of those: 48 k-points) on 4 vCPUs (Intel Xeon), summing to 3.4 min.", "r²SCAN relaxation, 2 runs: 11 s (16 atoms, 72 k-points, 5 steps) and 2.4 min (96 atoms, 2×2×2 k-mesh, 4 steps) on 16 vCPUs (Intel Xeon).", "r²SCAN single point with band energies, 2 runs: 18 s (16 atoms, 72 k-points, bands at 95 k-points) and 43 s (96 atoms, 1 k-point, bands at 2 k-points) on 16 vCPUs (Intel Xeon).", "r²SCAN single point with band energies, 3 runs (16 atoms): from 13 s (6 k-points, bands at 3 k-points) to 27 s (72 k-points, bands at 4 k-points) on 4 vCPUs (Intel Xeon), summing to 60 s.", "The learned potential PET-MAD, relaxations of the shaken end members, with the choice of their supercell (96 atoms): 67 s on 4 vCPUs (AMD EPYC).", "HSE06 single point with band energies, 4 runs (16 atoms, bands at 3 k-points): from 28 s (6 k-points) to 1.8 min (54 k-points) on 16 vCPUs (Intel Xeon), summing to 4.3 min.", "icet and the learned potential PET-MAD, search for a special quasirandom structure, and its relaxation to start DFT from (96 atoms): 54 s on 4 vCPUs (AMD EPYC).", "r²SCAN+SOC single point with band energies, 2 runs (16 atoms, 6 k-points, bands at 3 k-points): 42 to 64 s each on 4 vCPUs (Intel Xeon).", "HSE06 single point with unfolded bands (96 atoms, 1 k-point, bands at 2 k-points): 28 min on 32 vCPUs (Intel Xeon).", "Together these used 18 vCPU-hours.", "Of these, the runs added for a random alloy's supercell (methods run: r²SCAN, a learned potential, HSE06, r²SCAN+SOC) used 18 vCPU-hours.", "A calculation may also rest on runs that weren't added for it.", "Its runs, timed or not, include those on its pure end members."]}}